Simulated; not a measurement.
{"formula": "YCu4In8", "space_group": "I4/mmm", "property": "electric field gradients and quadrupole couplings", "method": {"name": "r²SCAN", "program": "dft", "known_error": "In our tests on 74 crystals, 83 quadrupole couplings of various elements lay typically 10% from the measured ones, and within 25% four times in five, though small ones can be far off."}, "notes": ["The gradients are for atoms at rest. Vzz is the tensor's principal value of largest size. A coupling is the size of eQVzz/h, for the isotope's tabulated quadrupole moment Q (Stone, IAEA, INDC(NDS)-0833, 2021). A site's number counts its element's sites in the structure's order.", "Spin–orbit coupling is left out, which can move the gradients at and beside In. In our tests it moved some heavy elements' by next to nothing, and Bi's in Bi₂Se₃ by over half.", "At Y, In1 and In2, a coarser mesh of k-points may change the gradient by up to a quarter, or by 0.04 × 10²¹ V/m² where it is small."], "values": {"sites": {"Y": {"Vzz_1e21_V_per_m2": 1.02, "asymmetry": 0.0}, "Cu": {"Vzz_1e21_V_per_m2": -1.36, "asymmetry": 0.45, "Vzz_axis": "at 80° to its shortest bond (to In)", "isotope": "63Cu", "quadrupole_coupling_size_MHz": 7.24, "highest_NQR_line_MHz": 3.74}, "In1": {"Vzz_1e21_V_per_m2": 6.78, "asymmetry": 0.11, "isotope": "115In", "quadrupole_coupling_size_MHz": 127, "highest_NQR_line_MHz": 21.1}, "In2": {"Vzz_1e21_V_per_m2": 7.63, "asymmetry": 0.05, "isotope": "115In", "quadrupole_coupling_size_MHz": 142, "highest_NQR_line_MHz": 23.7}}}, "structure": {"cell": {"a": 9.55, "c": 5.66}, "sites": [["Y", "2a", 0, 0, 0], ["Cu", "8f", 0.25, 0.25, 0.25], ["In", "8i", 0.3365, 0, 0], ["In", "8j", 0.2819, 0.5, 0]], "relaxed_in": "r²SCAN", "starting_structure": "a guess, made by putting other elements into another crystal's structure, and relaxing or resizing it with learned potentials"}, "ground_state": {"method": "r²SCAN", "program": "dft", "energy_above_hull_meV_per_atom": 121, "magnetic_order": "none"}, "notes_on_the_results": {"notes": ["By Löwdin's projections, Cu's d orbitals hold 9.77 electrons, and dxy + dx²−y² − (dxz + dyz)/2 − dz² is −0.02, with z along the axis of Vzz. These counts move charge from anions to cations, so they compare only between sites with like neighbours, and to about 0.03 electron. A positive imbalance makes Vzz more positive, but uneven p orbitals, which aren't counted, often outweigh it."]}, "run_times": {"this_property": ["r²SCAN single point with electric field gradients (13 atoms, 768 k-points): 17 s on 16 vCPUs (Intel Xeon).", "r²SCAN single point with electric field gradients (13 atoms, 360 k-points): 48 s on 4 vCPUs (Intel Xeon).", "r²SCAN single point (13 atoms, 360 k-points): 73 s on 4 vCPUs (Intel Xeon).", "Together these used 13 vCPU-minutes."]}}